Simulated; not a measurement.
{"formula": "C16H12AgClN2O4S", "space_group": "P-1", "property": "relaxed structure and formation energy", "method": {"name": "r²SCAN+rVV10", "program": "dft", "known_error": "On molecular and organic crystals with hydrogen in our tests, none with a Hubbard U, it put 14 formation energies 0.1 eV per atom below their measured enthalpies, and made volumes 5% too small, on average. Its competing phases and elements may have used any of our builds. Put on one zero, their energies agreed within 0.13 meV per atom in nine of ten, but about one magnetic run in fifty ended in another state."}, "notes": ["The hull is built from a list of measured and predicted phases of these elements, in the same method. Most of those were relaxed by a learned potential and then loosely by DFT, which in a few left the potential's cell as it was.", "In our tests the cohesive energies of 22 transition metals missed by 0.4 eV per atom on average, and a compound carries its elements' errors in proportion.", "The formation energy leaves out zero-point energy, which matters with so much hydrogen.", "An organic compound can lie far above the hull and still keep, since its bonds change only over high barriers.", "The groups are judged by their atoms' distances, and leave out bonds to metals.", "A label such as C1 counts that element's sites, in the structure's order.", "The formation energy is relative to fcc Ag, graphite, O₂ molecules, N₂ molecules, H₂ molecules, orthorhombic S₈ and Cl₂ molecules.", "Our list of phases has no other structure of this formula, so none was compared.", "r²SCAN+rVV10 puts Cu's and Ag's filled d levels too high, so such a compound's gap is typically 0.6 to 1.1 eV too narrow, and can close."], "values": {"formation_energy_eV_per_atom": 0.018, "energy_above_hull_meV_per_atom": 496, "cohesive_energy_eV_per_atom": 4.85, "band_gap_eV": 2.86, "gap_is_direct": false, "least_direct_gap_eV": 2.89, "density_g_per_cm3": 1.96, "volume_Å3_per_atom": 10.79, "magnetic_order": "none", "covalent_groups_of_non_metals_per_formula_unit": {"C16H12N2S": 1, "ClO4": 1}, "dimensions_of_bonding": 1, "is_polar": false, "nearest_neighbours_Å": {"C–H": 1.08, "C–N": 1.16, "C–C": 1.38, "O–Cl": 1.44, "C–S": 1.83, "Ag–N": 2.2}, "neighbours": {"Ag": "2 N at 2.20 and 2.27 Å, 1 S at 2.46 Å and 1 O at 2.56 Å [AgN₂SO, with angles of 84 to 130°]", "C1, C8, C11 and C16": "3 C at 1.40 to 1.50 Å", "C2, C4, C6, C7, C9, C10, C13 and C14": "1 H at 1.08 to 1.09 Å and 2 C at 1.38 to 1.40 Å (C–C–C 119 to 121°)", "C3 and C5": "2 H at 1.09 Å (109° apart), 1 C at 1.49 to 1.50 Å and 1 S at 1.83 Å (C–C–S 109 to 114°)", "C12 and C15": "1 N at 1.16 Å and 1 C at 1.42 Å (N–C–C 177 to 178°)", "O1": "1 Cl at 1.47 Å and 1 Ag at 2.56 Å (Cl–O–Ag 111°)", "O2, O3 and O4": "1 Cl at 1.44 to 1.45 Å", "N1 and N2": "1 C at 1.16 Å and 1 Ag at 2.20 to 2.27 Å (C–N–Ag 161 to 163°)", "H1, H2, H3, H4, H5, H6, H7, H8, H9, H10, H11 and H12": "1 C at 1.08 to 1.09 Å", "S": "2 C at 1.83 Å (100° apart) and 1 Ag at 2.46 Å", "Cl": "4 O (1 at 1.44, 2 at 1.45 and 1 at 1.47 Å)"}, "lowest_mixture_of_other_formulas": [{"formula": "C", "share_of_atoms": 0.412}, {"formula": "(NH4)4(CO3)(HCO3)2·H2O", "space_group": "Fmm2", "share_of_atoms": 0.25, "formation_energy_eV_per_atom": -0.915, "structure_is_from": "the Materials Project"}, {"formula": "NH4Cl", "space_group": "P-43m", "share_of_atoms": 0.162, "formation_energy_eV_per_atom": -0.706, "structure_is_from": "the Materials Project"}, {"formula": "H2O", "space_group": "R-3", "share_of_atoms": 0.122, "formation_energy_eV_per_atom": -1.067, "structure_is_from": "the Materials Project"}, {"formula": "AgS2", "space_group": "Pa-3", "share_of_atoms": 0.027, "formation_energy_eV_per_atom": -0.093, "structure_is_by_analogy": true}, {"formula": "Ag2S", "space_group": "P2_1/c", "share_of_atoms": 0.027, "formation_energy_eV_per_atom": -0.107, "structure_is_from": "the Materials Project"}], "energy_above_that_mixture_meV_per_atom": 496}, "structure": {"cell": {"a": 7.025, "b": 8.065, "c": 16.248, "alpha": 103.11, "beta": 90.8, "gamma": 116.12}, "sites": [["Ag", "2i", 0.1791, 0.0431, 0.2439], ["C", "2i", 0.0468, 0.4226, 0.3579], ["C", "2i", 0.08, 0.3417, 0.4208], ["C", "2i", 0.1206, 0.6993, 0.7169], ["C", "2i", 0.1692, 0.6181, 0.3661], ["C", "2i", 0.1667, 0.3973, 0.1629], ["C", "2i", 0.2112, 0.3084, 0.008], ["C", "2i", 0.2293, 0.4539, 0.4919], ["C", "2i", 0.2774, 0.3354, 0.0935], ["C", "2i", 0.3219, 0.7318, 0.4361], ["C", "2i", 0.317, 0.255, 0.9441], ["C", "2i", 0.3505, 0.6501, 0.4995], ["C", "2i", 0.397, 0.8296, 0.0976], ["C", "2i", 0.444, 0.7524, 0.9484], ["C", "2i", 0.4504, 0.3041, 0.1145], ["C", "2i", 0.4978, 0.7674, 0.5737], ["C", "2i", 0.5104, 0.7764, 0.0339], ["O", "2i", 0.1237, 0.2853, 0.7576], ["O", "2i", 0.1515, 0.1396, 0.6167], ["O", "2i", 0.4116, 0.4535, 0.6869], ["O", "2i", 0.3953, 0.1884, 0.7329], ["N", "2i", 0.2983, 0.8714, 0.147], ["N", "2i", 0.3855, 0.1357, 0.3649], ["H", "2i", -0.0141, 0.1898, 0.4147], ["H", "2i", 0.0774, 0.3329, 0.9911], ["H", "2i", 0.0787, 0.4668, 0.1422], ["H", "2i", 0.1432, 0.6825, 0.3182], ["H", "2i", 0.185, 0.6165, 0.7414], ["H", "2i", 0.2513, 0.8211, 0.7017], ["H", "2i", 0.2512, 0.3925, 0.5417], ["H", "2i", 0.2803, 0.4938, 0.2192], ["H", "2i", 0.2695, 0.24, 0.8781], ["H", "2i", 0.3109, 0.7781, 0.932], ["H", "2i", 0.4178, 0.8824, 0.4413], ["H", "2i", 0.4966, 0.6719, 0.819], ["S", "2i", 0.0279, 0.8133, 0.807], ["Cl", "2i", 0.2718, 0.2658, 0.6975]], "relaxed_in": "r²SCAN+rVV10", "before_relaxation": {"source": "a measured one from the Crystallography Open Database", "space_group": "P-1", "cell": {"a": 7.258, "b": 8.154, "c": 16.194, "alpha": 103.28, "beta": 90.9, "gamma": 114.3}, "sites": [["Ag", "2i", 0.1837, 0.0478, 0.2464], ["C", "2i", 0.0568, 0.433, 0.3586], ["C", "2i", 0.0924, 0.3513, 0.4202], ["C", "2i", 0.1005, 0.6836, 0.7176], ["C", "2i", 0.1647, 0.6232, 0.3692], ["C", "2i", 0.1843, 0.4067, 0.1654], ["C", "2i", 0.2255, 0.3029, 0.0105], ["C", "2i", 0.2327, 0.4583, 0.4915], ["C", "2i", 0.2941, 0.3411, 0.0964], ["C", "2i", 0.3064, 0.7322, 0.44], ["C", "2i", 0.33, 0.2465, 0.9472], ["C", "2i", 0.3399, 0.6489, 0.5011], ["C", "2i", 0.3858, 0.8307, 0.0934], ["C", "2i", 0.4302, 0.74, 0.9431], ["C", "2i", 0.466, 0.3185, 0.119], ["C", "2i", 0.4832, 0.7615, 0.5765], ["C", "2i", 0.4983, 0.7749, 0.0291], ["O", "2i", 0.1163, 0.2543, 0.7523], ["O", "2i", 0.1587, 0.117, 0.614], ["O", "2i", 0.3853, 0.421, 0.6834], ["O", "2i", 0.3883, 0.172, 0.7324], ["N", "2i", 0.2919, 0.8735, 0.1422], ["N", "2i", 0.4053, 0.1505, 0.3634], ["H", "2i", 0.0195, 0.2208, 0.413], ["H", "2i", 0.1062, 0.3155, 0.9949], ["H", "2i", 0.1182, 0.4771, 0.1449], ["H", "2i", 0.141, 0.6791, 0.3273], ["H", "2i", 0.1539, 0.6036, 0.7375], ["H", "2i", 0.2154, 0.781, 0.6996], ["H", "2i", 0.2559, 0.4025, 0.5336], ["H", "2i", 0.2824, 0.49, 0.2166], ["H", "2i", 0.2845, 0.223, 0.8886], ["H", "2i", 0.3135, 0.7564, 0.9275], ["H", "2i", 0.38, 0.8625, 0.447], ["H", "2i", 0.4874, 0.6564, 0.8223], ["S", "2i", 0.0073, 0.7963, 0.8073], ["Cl", "2i", 0.2637, 0.2397, 0.6945]]}}, "measured": ["Measured at 173 K: a = 7.258 Å, b = 8.154 Å, c = 16.194 Å, α = 103.28°, β = 90.90° and γ = 114.30° (Lee et al., Crystal Growth & Design, 2015; COD 4516452). The relaxed volume is 5.4% smaller. In the measured cell, the relaxed fractional coordinates put every atom but H within 0.25 Å of its measured place, and every H within 0.32 Å. A measured place of H is often rough, above all where it was found with X-rays, which hardly see H and put it too near the atom that it is bonded to."], "notes_on_the_results": {"notes": ["DFT reaches this structure both by itself and after a learned potential has taken the relaxation's first steps. No distortion of lower symmetry was looked for, except any that an order of spins or orbitals brings, so the crystal may be unstable against one.", "Its volume ends 5% smaller than in the measured structure from which it began. The calculation leaves out thermal and zero-point expansion.", "Through its 1 O, 2 N and 1 S, Ag shares a corner with 1 Cl. Through its 4 O, Cl shares a corner with 1 Ag. That count leaves out C.", "The strongest bonds, judged by their lengths, form chains, and the shortest contact between those is H–H at 2.22 Å. Between atoms other than H it is O–N at 3.15 Å.", "No moments survive from a start with parallel spins.", "The band gap is indirect, from the zone-boundary point k = (0, 0.5, −0.5) to the zone-boundary point k = (0, 0.5, 0). At their nearest, the two edges' k-points lie 0.20 Å⁻¹ apart. The least direct gap lies at a point near k = (0.06, −0.55, 0.27). Here k is in the reciprocal axes of the conventional cell."]}, "run_times": {"relaxation_and_ground_state": ["The learned potential PET-MAD, first guess at the structure, which DFT may not use (74 atoms): 99 s on 4 vCPUs (AMD EPYC).", "r²SCAN+rVV10 single point, 2 runs (74 atoms, spin-polarised): 18 s (12 k-points) and 21 s (16 k-points) on 16 vCPUs (AMD EPYC).", "r²SCAN+rVV10 relaxation, 4 runs (74 atoms): from 17 s (16 k-points, 2 steps) to 66 s (12 k-points, 15 steps) on 16 vCPUs (AMD EPYC), summing to 3.0 min.", "r²SCAN+rVV10 single point with band energies, 3 runs (74 atoms, 16 k-points): from 17 s (bands at 15 k-points) to 37 s (bands at 67 k-points) on 16 vCPUs (AMD EPYC), summing to 89 s.", "Together these used 88 vCPU-minutes."]}}